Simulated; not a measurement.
{"formula": "CuNi(SO4)2", "space_group": "P2_1/c", "property": "refractive index and optical absorption", "method": {"name": "r²SCAN+U by independent particles, moved to HSE06's gap, without excitons, local fields, phonons or spin–orbit coupling", "program": "dft", "known_error": "We have no test on magnets, and in our tests on 54 other crystals with direct gaps over 1.2 eV, it missed the refractive index measured below the gap by 3% on average."}, "notes": ["The onsets share the error of HSE06's gap. In our tests on 44 magnetic insulators of 3d metals, HSE06 missed the measured gap, mostly an edge of absorption, by 0.7 eV on average, and was usually too wide.", "Coordinates of k are in the reciprocal axes of the conventional cell.", "The remaining notes are on the crystal's structure and ground state.", "r²SCAN+U can choose the wrong magnetic order, or give one to a crystal that really has none."], "caution": "Some of these results are doubtful; see the notes after them.", "values": {"refractive_index_at_long_wavelengths": 1.73, "electronic_permittivity": 2.99, "refractive_index_at_589_nm": 1.76, "refractive_index_at_589_nm_by_polarisation": {"perpendicular to the bc plane": 1.71, "along b": 1.75, "along c": 1.81}, "birefringence_at_long_wavelengths": 0.082, "birefringence_at_589_nm": 0.102, "abbe_number": 32, "onset_of_direct_absorption_at_1_per_μm_eV": 3.91, "onset_above_band_gap_eV": 0.04, "onset_of_direct_absorption_at_10_per_μm_eV": 4.12, "direct_absorption_at_589_nm_per_μm": 0, "efficiency_of_an_ideal_solar_cell_0.5_μm_thick_by_direct_absorption_percent": 0.1}, "structure": {"cell": {"a": 4.83, "b": 8.42, "c": 7.864, "beta": 122.19}, "sites": [["Cu", "2a", 0, 0, 0], ["Ni", "2d", 0.5, 0, 0.5], ["S", "4e", 0.19, 0.1821, 0.7264], ["O", "4e", 0.1233, 0.6378, 0.9514], ["O", "4e", 0.1892, 0.1379, 0.2443], ["O", "4e", 0.2421, 0.119, 0.9158], ["O", "4e", 0.4665, 0.1333, 0.7095]], "relaxed_in": "r²SCAN+U (U = 2.4 eV on Ni)", "starting_structure": "a guess, made by putting other elements into another crystal's structure, and relaxing or resizing it with learned potentials"}, "ground_state": {"method": "r²SCAN+U", "program": "dft", "energy_above_hull_meV_per_atom": 0, "magnetic_order": "antiferromagnetic"}, "notes_on_the_results": {"notes": ["Every transition is moved up by 2.25 eV, which makes the least direct gap 3.89 eV, as in HSE06. That is also its band gap, to within 0.02 eV.", "The transition across r²SCAN+U's least direct gap, at the zone-boundary point k = (0.5, 0.5, −0.5), is forbidden or nearly so: its Kane energy 2|p|²/m is under 0.01 eV. No transition at that point up to 3.0 eV higher has a mean Kane energy of 1 eV.", "Some polarisation reaches 1 per μm at 3.90 eV, and at 4.00 eV all of them do, a spread of 0.10 eV. The first polarisation lies at 28° from a and the last along b, 90° apart.", "Up to 11 eV, the mean ε₂, smoothed, has peaks of 1.5 at 4.7 eV and 0.90 at 7.1 eV.", "The shift exceeds the gap that it corrects, so the strength of the absorption near the edge is uncertain. Where that absorption is strong, the index is uncertain too, even at long wavelengths. In a magnet one shift for all transitions is crude, and those within an ion's own shell, which colour many such crystals, are missing.", "The remaining notes are on the crystal's structure and ground state.", "The crystal has moments on Cu, which has no U, and in our tests on such compounds the gap in r²SCAN+U was typically a third of HSE06's."]}, "run_times": {"this_property": ["HSE06 single point with band energies (24 atoms, 24 k-points, bands at 5 k-points, spin-polarised): 81 s on 16 vCPUs (AMD EPYC).", "r²SCAN+U single point with independent-particle optics, 2 runs (24 atoms, 144 k-points, spin-polarised): 1.8 min (1 k-point for the optics, 43 empty bands) and 35 min (73 empty bands) on 16 vCPUs (AMD EPYC).", "Together these used 10 vCPU-hours."]}}